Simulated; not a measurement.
{"material": "amorphous Y₀.₈Ca₀.₂O₁.₄ on GaN", "family": "amorphous insulators on GaN and silicon carbide", "design": {"channel": "GaN", "host": "Y", "guest": "Ca", "share": 0.2, "nitrogen": 0}, "what": "one periodic stack of amorphous Y₀.₈Ca₀.₂O₁.₄ and GaN(0001), with two interfaces", "formula": "Ca9Ga120Y36H18N120O72", "method": "Quenched from the melt with the learned potential PET-MAD, and partly relaxed in r²SCAN with the channel's inner planes held. The barriers use this stack's line-up, HSE06 edges for the channel, and dielectric-dependent PBE0 edges for the vibrating glass. The channel is two mirrored halves, whose backs are capped with hydrogen and face each other across a gap.", "check_against_measurements": {"summary": "Barriers for holes were compared with 18 photoemission values from three groups, mostly of simple oxides on GaN. A change of insulator within one group's values was 0.63 eV off, against 1.03 eV for predicting no change, but among the metal oxides alone it was hardly better than predicting no change. Barriers for electrons failed the same check (1.6 eV off, no better than no change), and oxynitrides, the interface's own dipole and the other properties are unchecked.", "properties": {"barrier for holes": {"bar": "missed, with an error in a change of 0.63 eV, where 0.5 was allowed and predicting no change gives 1.03", "least_change_taken_as_resolved": "0.65 eV"}}, "failed": {"barrier for electrons": "an error in a change of 1.63 eV, against a bar of 0.50 and 1.60 for predicting no change"}}, "known_limit": "Against 12 measured cases on GaN and SiC, ten of this method's conduction edges were within about 0.8 eV, as often high as low. MgO's was about 3 eV too low, and that of an oxide of Al and Ti 1.5 eV too high. So a change in the barrier for electrons between insulators was no better than predicting none.", "caveats": ["By our own rule, a cell is partly crystallised if its cations' strongest Bragg peak is over half a perfect crystal's. Glassy ones have 0.15 to 0.4 of it, and some lie between.", "The hybrid's gaps of these glasses can miss those of real films by about 2 eV either way. Silica's is 9.9 eV against a measured 8.9 (Afanas'ev and Stesmans, 2000), and MgO's barriers on GaN are 2.3 eV for holes and 0.1 for electrons, against a measured 1.2 and 2.8 (Supardan and colleagues, 2019)."], "quench_ps": 13.8, "partly_crystallised": false, "strongest_bragg_peak_of_the_cations": 0.227, "barriers_ev": {"electrons": 0.878, "holes": 1.477}, "r2scan_gap_at_one_k_point_ev": 2.113, "largest_force_left_ev_angstrom": 0.086, "structure_from_learned_potential": {"lattice_angstrom": [[9.567, 5.524, 0.0], [-9.567, 5.524, 0.0], [0.0, 0.0, 48.55]], "sites_fractional": [["Ga", 0.0054, 0.5035, 0.5788], ["Ga", 0.1713, 0.8349, 0.5777], ["Ga", 1.0, 0.004, 0.5794], ["Ga", 0.1686, 0.3382, 0.5789], ["Ga", 0.3368, 0.6689, 0.5802], ["Ga", 0.3333, 0.1694, 0.5786], ["Ga", 0.5002, 0.5006, 0.5784], ["Ga", 0.671, 0.8314, 0.5808], ["Ga", 0.503, 0.0008, 0.5782], ["Ga", 0.6678, 0.3343, 0.5772], ["Ga", 0.835, 0.667, 0.5699], ["Ga", 0.8321, 0.1672, 0.5792], ["N", 0.17, 0.6686, 0.5646], ["N", 0.3366, 0.0034, 0.5649], ["N", 0.1661, 0.1688, 0.5654], ["N", 0.3342, 0.5023, 0.5649], ["N", 0.5051, 0.8338, 0.5659], ["N", 0.5014, 0.3351, 0.5644], ["N", 0.6678, 0.6673, 0.5644], ["N", 0.833, 0.9994, 0.5655], ["N", 0.668, 0.1675, 0.5644], ["N", 0.837, 0.5008, 0.5642], ["N", 0.0021, 0.837, 0.5649], ["N", 0.9998, 0.3337, 0.5654], ["Ga", 0.1676, 0.6666, 0.5248], ["Ga", 0.3346, 0.0012, 0.5247], ["Ga", 0.1668, 0.1674, 0.5251], ["Ga", 0.3328, 0.5004, 0.525], ["Ga", 0.5005, 0.833, 0.5255], ["Ga", 0.4998, 0.3334, 0.5246], ["Ga", 0.6644, 0.667, 0.5238], ["Ga", 0.8329, 0.9997, 0.5253], ["Ga", 0.667, 0.166, 0.5246], ["Ga", 0.834, 0.4979, 0.5236], ["Ga", 0.0026, 0.8364, 0.5238], ["Ga", 0.9999, 0.3328, 0.5251], ["N", 0.0, 0.5, 0.5112], ["N", 0.1667, 0.8333, 0.5112], ["N", 0.0, 0.0, 0.5112], ["N", 0.1667, 0.3333, 0.5112], ["N", 0.3333, 0.6667, 0.5112], ["N", 0.3333, 0.1667, 0.5112], ["N", 0.5, 0.5, 0.5112], ["N", 0.6667, 0.8333, 0.5112], ["N", 0.5, 0.0, 0.5112], ["N", 0.6667, 0.3333, 0.5112], ["N", 0.8333, 0.6667, 0.5112], ["N", 0.8333, 0.1667, 0.5112], ["Ga", 0.0, 0.5, 0.4709], ["Ga", 0.1667, 0.8333, 0.4709], ["Ga", 0.0, 0.0, 0.4709], ["Ga", 0.1667, 0.3333, 0.4709], ["Ga", 0.3333, 0.6667, 0.4709], ["Ga", 0.3333, 0.1667, 0.4709], ["Ga", 0.5, 0.5, 0.4709], ["Ga", 0.6667, 0.8333, 0.4709], ["Ga", 0.5, 0.0, 0.4709], ["Ga", 0.6667, 0.3333, 0.4709], ["Ga", 0.8333, 0.6667, 0.4709], ["Ga", 0.8333, 0.1667, 0.4709], ["N", 0.1667, 0.6667, 0.4577], ["N", 0.3333, 1.0, 0.4577], ["N", 0.1667, 0.1667, 0.4577], ["N", 0.3333, 0.5, 0.4577], ["N", 0.5, 0.8333, 0.4577], ["N", 0.5, 0.3333, 0.4577], ["N", 0.6667, 0.6667, 0.4577], ["N", 0.8333, 1.0, 0.4577], ["N", 0.6667, 0.1667, 0.4577], ["N", 0.8333, 0.5, 0.4577], ["N", 0.0, 0.8333, 0.4577], ["N", 1.0, 0.3333, 0.4577], ["Ga", 0.1667, 0.6667, 0.4174], ["Ga", 0.3333, 1.0, 0.4174], ["Ga", 0.1667, 0.1667, 0.4174], ["Ga", 0.3333, 0.5, 0.4174], ["Ga", 0.5, 0.8333, 0.4174], ["Ga", 0.5, 0.3333, 0.4174], ["Ga", 0.6667, 0.6667, 0.4174], ["Ga", 0.8333, 1.0, 0.4174], ["Ga", 0.6667, 0.1667, 0.4174], ["Ga", 0.8333, 0.5, 0.4174], ["Ga", 0.0, 0.8333, 0.4174], ["Ga", 1.0, 0.3333, 0.4174], ["N", 0.0, 0.5, 0.4042], ["N", 0.1667, 0.8333, 0.4042], ["N", 0.0, 0.0, 0.4042], ["N", 0.1667, 0.3333, 0.4042], ["N", 0.3333, 0.6667, 0.4042], ["N", 0.3333, 0.1667, 0.4042], ["N", 0.5, 0.5, 0.4042], ["N", 0.6667, 0.8333, 0.4042], ["N", 0.5, 0.0, 0.4042], ["N", 0.6667, 0.3333, 0.4042], ["N", 0.8333, 0.6667, 0.4042], ["N", 0.8333, 0.1667, 0.4042], ["Ga", 0.0, 0.5, 0.3639], ["Ga", 0.1667, 0.8333, 0.3639], ["Ga", 0.0, 0.0, 0.3639], ["Ga", 0.1667, 0.3333, 0.3639], ["Ga", 0.3333, 0.6667, 0.3639], ["Ga", 0.3333, 0.1667, 0.3639], ["Ga", 0.5, 0.5, 0.3639], ["Ga", 0.6667, 0.8333, 0.3639], ["Ga", 0.5, 0.0, 0.3639], ["Ga", 0.6667, 0.3333, 0.3639], ["Ga", 0.8333, 0.6667, 0.3639], ["Ga", 0.8333, 0.1667, 0.3639], ["N", 0.1667, 0.6667, 0.3507], ["N", 0.3333, 1.0, 0.3507], ["N", 0.1667, 0.1667, 0.3507], ["N", 0.3333, 0.5, 0.3507], ["N", 0.5, 0.8333, 0.3507], ["N", 0.5, 0.3333, 0.3507], ["N", 0.6667, 0.6667, 0.3507], ["N", 0.8333, 1.0, 0.3507], ["N", 0.6667, 0.1667, 0.3507], ["N", 0.8333, 0.5, 0.3507], ["N", 0.0, 0.8333, 0.3507], ["N", 1.0, 0.3333, 0.3507], ["H", 0.3333, 1.0, 0.3297], ["H", 0.1667, 0.1667, 0.3297], ["H", 0.3333, 0.5, 0.3297], ["H", 0.5, 0.8333, 0.3297], ["H", 0.6667, 0.6667, 0.3297], ["H", 0.6667, 0.1667, 0.3297], ["H", 0.8333, 0.5, 0.3297], ["H", 0.0, 0.8333, 0.3297], ["H", 1.0, 0.3333, 0.3297], ["Ga", 0.0143, 0.5041, 0.9981], ["Ga", 0.1605, 0.8439, 0.9974], ["Ga", 0.0011, 0.0075, 0.0018], ["Ga", 0.1674, 0.3288, 0.0001], ["Ga", 0.338, 0.6837, 0.9996], ["Ga", 0.351, 0.1713, 0.0012], ["Ga", 0.502, 0.5039, 0.9964], ["Ga", 0.678, 0.8322, 0.0011], ["Ga", 0.503, 0.0026, 0.008], ["Ga", 0.6726, 0.3372, 0.9996], ["Ga", 0.8337, 0.6577, 0.0008], ["Ga", 0.8257, 0.1608, 0.9998], ["N", 0.1699, 0.6795, 0.0124], ["N", 0.3325, 0.9966, 0.0141], ["N", 0.1777, 0.1675, 0.0134], ["N", 0.3328, 0.5074, 0.0109], ["N", 0.5102, 0.8379, 0.0137], ["N", 0.508, 0.343, 0.0131], ["N", 0.6669, 0.6608, 0.0135], ["N", 0.8346, 0.002, 0.015], ["N", 0.6664, 0.1702, 0.0149], ["N", 0.8437, 0.4973, 0.0134], ["N", 0.9955, 0.8353, 0.0133], ["N", 0.9995, 0.3295, 0.0122], ["Ga", 0.1664, 0.6684, 0.0527], ["Ga", 0.3306, 0.9988, 0.0545], ["Ga", 0.168, 0.1669, 0.0536], ["Ga", 0.3339, 0.5009, 0.0522], ["Ga", 0.5013, 0.8319, 0.0545], ["Ga", 0.5018, 0.3359, 0.0531], ["Ga", 0.6663, 0.6647, 0.0533], ["Ga", 0.8335, 0.0004, 0.0542], ["Ga", 0.6688, 0.1693, 0.0547], ["Ga", 0.8352, 0.4996, 0.0532], ["Ga", 0.9993, 0.8332, 0.0533], ["Ga", 0.9999, 0.3333, 0.0527], ["N", 0.0, 0.5, 0.0667], ["N", 0.1667, 0.8333, 0.0667], ["N", 0.0, 0.0, 0.0667], ["N", 0.1667, 0.3333, 0.0667], ["N", 0.3333, 0.6667, 0.0667], ["N", 0.3333, 0.1667, 0.0667], ["N", 0.5, 0.5, 0.0667], ["N", 0.6667, 0.8333, 0.0667], ["N", 0.5, 0.0, 0.0667], ["N", 0.6667, 0.3333, 0.0667], ["N", 0.8333, 0.6667, 0.0667], ["N", 0.8333, 0.1667, 0.0667], ["Ga", 0.0, 0.5, 0.107], ["Ga", 0.1667, 0.8333, 0.107], ["Ga", 0.0, 0.0, 0.107], ["Ga", 0.1667, 0.3333, 0.107], ["Ga", 0.3333, 0.6667, 0.107], ["Ga", 0.3333, 0.1667, 0.107], ["Ga", 0.5, 0.5, 0.107], ["Ga", 0.6667, 0.8333, 0.107], ["Ga", 0.5, 0.0, 0.107], ["Ga", 0.6667, 0.3333, 0.107], ["Ga", 0.8333, 0.6667, 0.107], ["Ga", 0.8333, 0.1667, 0.107], ["N", 0.1667, 0.6667, 0.1202], ["N", 0.3333, 1.0, 0.1202], ["N", 0.1667, 0.1667, 0.1202], ["N", 0.3333, 0.5, 0.1202], ["N", 0.5, 0.8333, 0.1202], ["N", 0.5, 0.3333, 0.1202], ["N", 0.6667, 0.6667, 0.1202], ["N", 0.8333, 1.0, 0.1202], ["N", 0.6667, 0.1667, 0.1202], ["N", 0.8333, 0.5, 0.1202], ["N", 0.0, 0.8333, 0.1202], ["N", 1.0, 0.3333, 0.1202], ["Ga", 0.1667, 0.6667, 0.1605], ["Ga", 0.3333, 1.0, 0.1605], ["Ga", 0.1667, 0.1667, 0.1605], ["Ga", 0.3333, 0.5, 0.1605], ["Ga", 0.5, 0.8333, 0.1605], ["Ga", 0.5, 0.3333, 0.1605], ["Ga", 0.6667, 0.6667, 0.1605], ["Ga", 0.8333, 1.0, 0.1605], ["Ga", 0.6667, 0.1667, 0.1605], ["Ga", 0.8333, 0.5, 0.1605], ["Ga", 0.0, 0.8333, 0.1605], ["Ga", 1.0, 0.3333, 0.1605], ["N", 0.0, 0.5, 0.1737], ["N", 0.1667, 0.8333, 0.1737], ["N", 0.0, 0.0, 0.1737], ["N", 0.1667, 0.3333, 0.1737], ["N", 0.3333, 0.6667, 0.1737], ["N", 0.3333, 0.1667, 0.1737], ["N", 0.5, 0.5, 0.1737], ["N", 0.6667, 0.8333, 0.1737], ["N", 0.5, 0.0, 0.1737], ["N", 0.6667, 0.3333, 0.1737], ["N", 0.8333, 0.6667, 0.1737], ["N", 0.8333, 0.1667, 0.1737], ["Ga", 0.0, 0.5, 0.214], ["Ga", 0.1667, 0.8333, 0.214], ["Ga", 0.0, 0.0, 0.214], ["Ga", 0.1667, 0.3333, 0.214], ["Ga", 0.3333, 0.6667, 0.214], ["Ga", 0.3333, 0.1667, 0.214], ["Ga", 0.5, 0.5, 0.214], ["Ga", 0.6667, 0.8333, 0.214], ["Ga", 0.5, 0.0, 0.214], ["Ga", 0.6667, 0.3333, 0.214], ["Ga", 0.8333, 0.6667, 0.214], ["Ga", 0.8333, 0.1667, 0.214], ["N", 0.1667, 0.6667, 0.2272], ["N", 0.3333, 1.0, 0.2272], ["N", 0.1667, 0.1667, 0.2272], ["N", 0.3333, 0.5, 0.2272], ["N", 0.5, 0.8333, 0.2272], ["N", 0.5, 0.3333, 0.2272], ["N", 0.6667, 0.6667, 0.2272], ["N", 0.8333, 1.0, 0.2272], ["N", 0.6667, 0.1667, 0.2272], ["N", 0.8333, 0.5, 0.2272], ["N", 0.0, 0.8333, 0.2272], ["N", 1.0, 0.3333, 0.2272], ["H", 0.3333, 1.0, 0.2482], ["H", 0.1667, 0.1667, 0.2482], ["H", 0.3333, 0.5, 0.2482], ["H", 0.5, 0.8333, 0.2482], ["H", 0.6667, 0.6667, 0.2482], ["H", 0.6667, 0.1667, 0.2482], ["H", 0.8333, 0.5, 0.2482], ["H", 0.0, 0.8333, 0.2482], ["H", 1.0, 0.3333, 0.2482], ["O", 0.4676, 0.6765, 0.9141], ["O", 0.6885, 0.9026, 0.8605], ["O", 0.8338, 0.0506, 0.673], ["Y", 0.1147, 0.5232, 0.7547], ["Ca", 0.7775, 0.328, 0.8127], ["Y", 0.9479, 0.1902, 0.9357], ["O", 0.6982, 0.4425, 0.9052], ["O", 0.5439, 0.3807, 0.6615], ["Y", 0.2157, 0.0664, 0.7], ["O", 0.1531, 0.6801, 0.671], ["O", 0.9333, 0.1893, 0.8552], ["O", 0.3242, 0.0102, 0.7293], ["Ca", 0.3228, 0.8422, 0.6425], ["Ca", 0.9679, 0.1542, 0.7593], ["O", 0.7944, 0.7386, 0.9047], ["O", 0.2559, 0.2127, 0.8405], ["O", 0.8241, 0.1513, 0.617], ["Y", 0.8413, 0.2419, 0.701], ["Y", 0.2936, 0.5189, 0.9445], ["O", 0.0452, 0.4351, 0.7973], ["O", 0.4516, 0.0396, 0.7818], ["O", 0.5916, 0.354, 0.8009], ["O", 0.1981, 0.4584, 0.8536], ["O", 0.3324, 0.7673, 0.8475], ["Y", 0.839, 0.4284, 0.6453], ["O", 0.9347, 0.512, 0.8469], ["O", 0.8517, 0.2825, 0.9079], ["Ca", 0.1813, 0.7368, 0.937], ["Ca", 0.6569, 0.6338, 0.6474], ["Y", 0.4672, 0.6919, 0.7016], ["O", 0.1708, 0.3486, 0.6177], ["O", 0.8618, 0.6394, 0.65], ["O", 0.077, 0.0976, 0.9065], ["Y", 0.8809, 0.826, 0.9454], ["O", 0.3887, 0.1544, 0.9647], ["O", 0.7756, 0.1177, 0.9641], ["Y", 0.5707, 0.5369, 0.9143], ["Y", 0.173, 0.5271, 0.645], ["Y", 0.3506, 0.3586, 0.6417], ["O", 0.6807, 0.3362, 0.6146], ["O", 0.7824, 0.998, 0.9144], ["O", 0.995, 0.0329, 0.964], ["Y", 0.4468, 0.9452, 0.8203], ["Y", 0.4394, 0.6693, 0.7747], ["Ca", 0.4628, 0.2174, 0.7592], ["O", 0.9811, 0.3473, 0.6654], ["O", 0.1779, 0.2093, 0.6718], ["O", 0.3979, 0.3015, 0.7202], ["O", 0.4789, 0.5039, 0.9588], ["Y", 0.7834, 0.0285, 0.8215], ["O", 0.4962, 0.8577, 0.6736], ["O", 0.1376, 0.882, 0.9599], ["O", 0.686, 0.8188, 0.6187], ["Y", 0.2508, 0.3041, 0.8831], ["Y", 0.662, 0.9708, 0.6409], ["O", 0.7991, 0.1634, 0.7879], ["O", 0.536, 0.0366, 0.9141], ["Y", 0.0194, 0.4208, 0.8799], ["O", 0.5842, 0.8734, 0.7977], ["O", 0.6733, 0.721, 0.6961], ["O", 0.3501, 0.0298, 0.6705], ["O", 0.5093, 0.0053, 0.6167], ["Y", 0.2225, 0.3471, 0.7099], ["Y", 0.1479, 0.6429, 0.824], ["O", 0.3287, 0.5047, 0.6754], ["Y", 0.6043, 0.3526, 0.7006], ["Y", 0.1261, 0.3178, 0.8196], ["Y", 0.464, 0.3939, 0.827], ["Y", 0.5041, 0.1791, 0.6385], ["O", 0.4834, 0.8385, 0.7362], ["O", 0.3827, 0.2914, 0.9155], ["O", 0.0013, 0.0786, 0.8047], ["O", 0.83, 0.4509, 0.6969], ["Y", 0.5833, 0.8856, 0.9379], ["Y", 0.4798, 0.0048, 0.702], ["Y", 0.6263, 0.0325, 0.7601], ["O", 0.7882, 0.0501, 0.7305], ["O", 0.0693, 0.5207, 0.9612], ["O", 0.6957, 0.8146, 0.964], ["Y", 0.7021, 0.1006, 0.8823], ["O", 0.1935, 0.8653, 0.8115], ["O", 0.3295, 0.6758, 0.6174], ["O", 0.2712, 0.6927, 0.7848], ["O", 0.0708, 0.0965, 0.7268], ["O", 0.0292, 0.3375, 0.7295], ["O", 0.3203, 0.5431, 0.7379], ["O", 0.9691, 0.8407, 0.8558], ["O", 0.1675, 0.8448, 0.6147], ["Y", 0.9982, 0.6672, 0.6975], ["O", 0.0243, 0.613, 0.9031], ["O", 0.6468, 0.1888, 0.674], ["O", 0.169, 0.304, 0.9623], ["O", 0.6392, 0.1176, 0.8395], ["O", 0.0177, 0.8761, 0.6869], ["Ca", 0.8653, 0.4708, 0.9379], ["O", 0.0054, 0.5054, 0.6162], ["Y", 0.1114, 0.9882, 0.8267], ["Y", 0.8583, 0.9318, 0.7046], ["Ca", 0.2432, 0.8626, 0.7632], ["Y", 0.8745, 0.6238, 0.8773], ["O", 0.6225, 0.1956, 0.7304], ["Y", 0.5437, 0.2288, 0.9303], ["Y", 0.0011, 0.176, 0.6422], ["O", 0.3622, 0.4733, 0.8017], ["O", 0.3637, 0.7373, 0.9622], ["O", 0.4798, 0.4867, 0.8696], ["O", 0.8431, 0.6391, 0.9635], ["O", 0.5037, 0.5135, 0.6152], ["O", 0.068, 0.6751, 0.7398], ["Ca", 0.4575, 0.6863, 0.8667], ["Y", 0.2071, 0.1333, 0.9445], ["O", 0.9977, 0.0023, 0.6176], ["Y", 0.0219, 0.8497, 0.6405], ["Y", 0.8813, 0.9427, 0.8817], ["O", 0.6833, 0.3279, 0.9628], ["O", 0.1563, 0.3952, 0.9103], ["O", 0.3401, 0.1888, 0.6162]]}, "structure_after_r2scan": {"lattice_angstrom": [[9.567, 5.524, 0.0], [-9.567, 5.524, 0.0], [0.0, 0.0, 48.55]], "sites_fractional": [["Ga", 0.0022, 0.5004, 0.5783], ["Ga", 0.1689, 0.8324, 0.577], ["Ga", 0.9974, 0.0001, 0.5791], ["Ga", 0.1655, 0.3348, 0.5786], ["Ga", 0.3329, 0.6651, 0.5798], ["Ga", 0.3307, 0.1672, 0.5781], ["Ga", 0.4973, 0.4978, 0.5783], ["Ga", 0.6677, 0.8297, 0.5804], ["Ga", 0.4998, 0.9979, 0.5778], ["Ga", 0.6647, 0.3307, 0.5771], ["Ga", 0.8326, 0.6648, 0.5704], ["Ga", 0.8293, 0.1636, 0.5788], ["N", 0.1671, 0.6656, 0.5643], ["N", 0.3345, 0.0016, 0.5647], ["N", 0.1634, 0.1661, 0.5652], ["N", 0.3315, 0.4992, 0.5648], ["N", 0.5016, 0.8309, 0.5658], ["N", 0.4993, 0.3329, 0.5643], ["N", 0.6653, 0.6651, 0.5645], ["N", 0.831, 0.9967, 0.5652], ["N", 0.6654, 0.1645, 0.5643], ["N", 0.8337, 0.4981, 0.5643], ["N", 0.9999, 0.8343, 0.5646], ["N", 0.9972, 0.3308, 0.5652], ["Ga", 0.1673, 0.6662, 0.5247], ["Ga", 0.3345, 0.0011, 0.5246], ["Ga", 0.1663, 0.1671, 0.525], ["Ga", 0.3324, 0.5, 0.525], ["Ga", 0.5, 0.8327, 0.5254], ["Ga", 0.4996, 0.3333, 0.5246], ["Ga", 0.6642, 0.6669, 0.5239], ["Ga", 0.8327, 0.9995, 0.5252], ["Ga", 0.6667, 0.1657, 0.5245], ["Ga", 0.8337, 0.4978, 0.5237], ["Ga", 0.002, 0.8358, 0.5239], ["Ga", 0.9997, 0.3324, 0.525], ["N", 0.0, 0.5, 0.5112], ["N", 0.1667, 0.8333, 0.5112], ["N", 0.0, 0.0, 0.5112], ["N", 0.1667, 0.3333, 0.5112], ["N", 0.3333, 0.6667, 0.5112], ["N", 0.3333, 0.1667, 0.5112], ["N", 0.5, 0.5, 0.5112], ["N", 0.6667, 0.8333, 0.5112], ["N", 0.5, 0.0, 0.5112], ["N", 0.6667, 0.3333, 0.5112], ["N", 0.8333, 0.6667, 0.5112], ["N", 0.8333, 0.1667, 0.5112], ["Ga", 0.0, 0.5, 0.4709], ["Ga", 0.1667, 0.8333, 0.4709], ["Ga", 0.0, 0.0, 0.4709], ["Ga", 0.1667, 0.3333, 0.4709], ["Ga", 0.3333, 0.6667, 0.4709], ["Ga", 0.3333, 0.1667, 0.4709], ["Ga", 0.5, 0.5, 0.4709], ["Ga", 0.6667, 0.8333, 0.4709], ["Ga", 0.5, 0.0, 0.4709], ["Ga", 0.6667, 0.3333, 0.4709], ["Ga", 0.8333, 0.6667, 0.4709], ["Ga", 0.8333, 0.1667, 0.4709], ["N", 0.1667, 0.6667, 0.4577], ["N", 0.3333, 1.0, 0.4577], ["N", 0.1667, 0.1667, 0.4577], ["N", 0.3333, 0.5, 0.4577], ["N", 0.5, 0.8333, 0.4577], ["N", 0.5, 0.3333, 0.4577], ["N", 0.6667, 0.6667, 0.4577], ["N", 0.8333, 1.0, 0.4577], ["N", 0.6667, 0.1667, 0.4577], ["N", 0.8333, 0.5, 0.4577], ["N", 0.0, 0.8333, 0.4577], ["N", 1.0, 0.3333, 0.4577], ["Ga", 0.1667, 0.6667, 0.4174], ["Ga", 0.3333, 1.0, 0.4174], ["Ga", 0.1667, 0.1667, 0.4174], ["Ga", 0.3333, 0.5, 0.4174], ["Ga", 0.5, 0.8333, 0.4174], ["Ga", 0.5, 0.3333, 0.4174], ["Ga", 0.6667, 0.6667, 0.4174], ["Ga", 0.8333, 1.0, 0.4174], ["Ga", 0.6667, 0.1667, 0.4174], ["Ga", 0.8333, 0.5, 0.4174], ["Ga", 0.0, 0.8333, 0.4174], ["Ga", 1.0, 0.3333, 0.4174], ["N", 0.0, 0.5, 0.4042], ["N", 0.1667, 0.8333, 0.4042], ["N", 0.0, 0.0, 0.4042], ["N", 0.1667, 0.3333, 0.4042], ["N", 0.3333, 0.6667, 0.4042], ["N", 0.3333, 0.1667, 0.4042], ["N", 0.5, 0.5, 0.4042], ["N", 0.6667, 0.8333, 0.4042], ["N", 0.5, 0.0, 0.4042], ["N", 0.6667, 0.3333, 0.4042], ["N", 0.8333, 0.6667, 0.4042], ["N", 0.8333, 0.1667, 0.4042], ["Ga", 0.0, 0.5, 0.3639], ["Ga", 0.1667, 0.8333, 0.3639], ["Ga", 0.0, 0.0, 0.3639], ["Ga", 0.1667, 0.3333, 0.3639], ["Ga", 0.3333, 0.6667, 0.3639], ["Ga", 0.3333, 0.1667, 0.3639], ["Ga", 0.5, 0.5, 0.3639], ["Ga", 0.6667, 0.8333, 0.3639], ["Ga", 0.5, 0.0, 0.3639], ["Ga", 0.6667, 0.3333, 0.3639], ["Ga", 0.8333, 0.6667, 0.3639], ["Ga", 0.8333, 0.1667, 0.3639], ["N", 0.1667, 0.6667, 0.3507], ["N", 0.3333, 1.0, 0.3507], ["N", 0.1667, 0.1667, 0.3507], ["N", 0.3333, 0.5, 0.3507], ["N", 0.5, 0.8333, 0.3507], ["N", 0.5, 0.3333, 0.3507], ["N", 0.6667, 0.6667, 0.3507], ["N", 0.8333, 1.0, 0.3507], ["N", 0.6667, 0.1667, 0.3507], ["N", 0.8333, 0.5, 0.3507], ["N", 0.0, 0.8333, 0.3507], ["N", 1.0, 0.3333, 0.3507], ["H", 0.3333, 1.0, 0.3297], ["H", 0.1667, 0.1667, 0.3297], ["H", 0.3333, 0.5, 0.3297], ["H", 0.5, 0.8333, 0.3297], ["H", 0.6667, 0.6667, 0.3297], ["H", 0.6667, 0.1667, 0.3297], ["H", 0.8333, 0.5, 0.3297], ["H", 0.0, 0.8333, 0.3297], ["H", 1.0, 0.3333, 0.3297], ["Ga", 0.0119, 0.4993, 0.9986], ["Ga", 0.1631, 0.8457, 0.9984], ["Ga", 0.9946, 0.0008, 0.001], ["Ga", 0.1637, 0.3231, 0.9999], ["Ga", 0.3329, 0.6786, 0.9988], ["Ga", 0.3467, 0.1708, 0.001], ["Ga", 0.4995, 0.5022, 0.9951], ["Ga", 0.6687, 0.8321, 0.0015], ["Ga", 0.5005, 0.0019, 0.0082], ["Ga", 0.6668, 0.335, 0.9994], ["Ga", 0.8376, 0.6582, 0.9994], ["Ga", 0.8325, 0.1713, 0.0001], ["N", 0.1675, 0.6774, 0.0122], ["N", 0.3328, 0.9992, 0.0146], ["N", 0.1713, 0.1615, 0.0132], ["N", 0.331, 0.5042, 0.0102], ["N", 0.502, 0.8344, 0.0138], ["N", 0.5039, 0.3425, 0.0131], ["N", 0.668, 0.662, 0.012], ["N", 0.8306, 0.0033, 0.014], ["N", 0.6654, 0.1692, 0.0144], ["N", 0.8406, 0.495, 0.0127], ["N", 0.9948, 0.8337, 0.0135], ["N", 0.0043, 0.3323, 0.0138], ["Ga", 0.1662, 0.6682, 0.0526], ["Ga", 0.3307, 0.9994, 0.0546], ["Ga", 0.1671, 0.166, 0.0534], ["Ga", 0.3335, 0.5004, 0.0519], ["Ga", 0.5, 0.8314, 0.0545], ["Ga", 0.5011, 0.3359, 0.053], ["Ga", 0.6666, 0.6641, 0.0525], ["Ga", 0.8333, 0.0008, 0.0537], ["Ga", 0.6688, 0.1694, 0.0545], ["Ga", 0.8349, 0.4996, 0.0528], ["Ga", 0.9989, 0.8329, 0.0533], ["Ga", 0.001, 0.3338, 0.0534], ["N", 0.0, 0.5, 0.0667], ["N", 0.1667, 0.8333, 0.0667], ["N", 0.0, 0.0, 0.0667], ["N", 0.1667, 0.3333, 0.0667], ["N", 0.3333, 0.6667, 0.0667], ["N", 0.3333, 0.1667, 0.0667], ["N", 0.5, 0.5, 0.0667], ["N", 0.6667, 0.8333, 0.0667], ["N", 0.5, 0.0, 0.0667], ["N", 0.6667, 0.3333, 0.0667], ["N", 0.8333, 0.6667, 0.0667], ["N", 0.8333, 0.1667, 0.0667], ["Ga", 0.0, 0.5, 0.107], ["Ga", 0.1667, 0.8333, 0.107], ["Ga", 0.0, 0.0, 0.107], ["Ga", 0.1667, 0.3333, 0.107], ["Ga", 0.3333, 0.6667, 0.107], ["Ga", 0.3333, 0.1667, 0.107], ["Ga", 0.5, 0.5, 0.107], ["Ga", 0.6667, 0.8333, 0.107], ["Ga", 0.5, 0.0, 0.107], ["Ga", 0.6667, 0.3333, 0.107], ["Ga", 0.8333, 0.6667, 0.107], ["Ga", 0.8333, 0.1667, 0.107], ["N", 0.1667, 0.6667, 0.1202], ["N", 0.3333, 1.0, 0.1202], ["N", 0.1667, 0.1667, 0.1202], ["N", 0.3333, 0.5, 0.1202], ["N", 0.5, 0.8333, 0.1202], ["N", 0.5, 0.3333, 0.1202], ["N", 0.6667, 0.6667, 0.1202], ["N", 0.8333, 1.0, 0.1202], ["N", 0.6667, 0.1667, 0.1202], ["N", 0.8333, 0.5, 0.1202], ["N", 0.0, 0.8333, 0.1202], ["N", 1.0, 0.3333, 0.1202], ["Ga", 0.1667, 0.6667, 0.1605], ["Ga", 0.3333, 1.0, 0.1605], ["Ga", 0.1667, 0.1667, 0.1605], ["Ga", 0.3333, 0.5, 0.1605], ["Ga", 0.5, 0.8333, 0.1605], ["Ga", 0.5, 0.3333, 0.1605], ["Ga", 0.6667, 0.6667, 0.1605], ["Ga", 0.8333, 1.0, 0.1605], ["Ga", 0.6667, 0.1667, 0.1605], ["Ga", 0.8333, 0.5, 0.1605], ["Ga", 0.0, 0.8333, 0.1605], ["Ga", 1.0, 0.3333, 0.1605], ["N", 0.0, 0.5, 0.1737], ["N", 0.1667, 0.8333, 0.1737], ["N", 0.0, 0.0, 0.1737], ["N", 0.1667, 0.3333, 0.1737], ["N", 0.3333, 0.6667, 0.1737], ["N", 0.3333, 0.1667, 0.1737], ["N", 0.5, 0.5, 0.1737], ["N", 0.6667, 0.8333, 0.1737], ["N", 0.5, 0.0, 0.1737], ["N", 0.6667, 0.3333, 0.1737], ["N", 0.8333, 0.6667, 0.1737], ["N", 0.8333, 0.1667, 0.1737], ["Ga", 0.0, 0.5, 0.214], ["Ga", 0.1667, 0.8333, 0.214], ["Ga", 0.0, 0.0, 0.214], ["Ga", 0.1667, 0.3333, 0.214], ["Ga", 0.3333, 0.6667, 0.214], ["Ga", 0.3333, 0.1667, 0.214], ["Ga", 0.5, 0.5, 0.214], ["Ga", 0.6667, 0.8333, 0.214], ["Ga", 0.5, 0.0, 0.214], ["Ga", 0.6667, 0.3333, 0.214], ["Ga", 0.8333, 0.6667, 0.214], ["Ga", 0.8333, 0.1667, 0.214], ["N", 0.1667, 0.6667, 0.2272], ["N", 0.3333, 1.0, 0.2272], ["N", 0.1667, 0.1667, 0.2272], ["N", 0.3333, 0.5, 0.2272], ["N", 0.5, 0.8333, 0.2272], ["N", 0.5, 0.3333, 0.2272], ["N", 0.6667, 0.6667, 0.2272], ["N", 0.8333, 1.0, 0.2272], ["N", 0.6667, 0.1667, 0.2272], ["N", 0.8333, 0.5, 0.2272], ["N", 0.0, 0.8333, 0.2272], ["N", 1.0, 0.3333, 0.2272], ["H", 0.3333, 1.0, 0.2482], ["H", 0.1667, 0.1667, 0.2482], ["H", 0.3333, 0.5, 0.2482], ["H", 0.5, 0.8333, 0.2482], ["H", 0.6667, 0.6667, 0.2482], ["H", 0.6667, 0.1667, 0.2482], ["H", 0.8333, 0.5, 0.2482], ["H", 0.0, 0.8333, 0.2482], ["H", 1.0, 0.3333, 0.2482], ["O", 0.4323, 0.6416, 0.9109], ["O", 0.661, 0.8774, 0.8599], ["O", 0.8254, 0.0416, 0.6726], ["Y", 0.0961, 0.5033, 0.7549], ["Ca", 0.7553, 0.306, 0.8127], ["Y", 0.9416, 0.1736, 0.9335], ["O", 0.6796, 0.4176, 0.9048], ["O", 0.5356, 0.3705, 0.6614], ["Y", 0.2028, 0.0558, 0.6999], ["O", 0.1323, 0.6705, 0.6689], ["O", 0.9184, 0.1487, 0.8546], ["O", 0.3079, 0.9949, 0.7289], ["Ca", 0.3146, 0.8311, 0.6419], ["Ca", 0.9503, 0.1371, 0.7587], ["O", 0.7619, 0.7106, 0.9033], ["O", 0.233, 0.1863, 0.8389], ["O", 0.8169, 0.1416, 0.6164], ["Y", 0.8279, 0.2289, 0.6999], ["Y", 0.2701, 0.496, 0.9442], ["O", 0.0242, 0.4151, 0.7974], ["O", 0.4354, 0.0202, 0.7816], ["O", 0.5715, 0.3337, 0.7998], ["O", 0.1791, 0.4292, 0.8539], ["O", 0.3069, 0.7419, 0.8457], ["Y", 0.8304, 0.4258, 0.6447], ["O", 0.9143, 0.4905, 0.847], ["O", 0.8361, 0.2599, 0.9051], ["Ca", 0.1411, 0.7132, 0.9399], ["Ca", 0.6492, 0.6318, 0.6469], ["Y", 0.4531, 0.6794, 0.7017], ["O", 0.1626, 0.3399, 0.6174], ["O", 0.8524, 0.6366, 0.647], ["O", 0.0597, 0.0682, 0.9049], ["Y", 0.8279, 0.8087, 0.9442], ["O", 0.3788, 0.1542, 0.9645], ["O", 0.8247, 0.1987, 0.9639], ["Y", 0.5434, 0.5052, 0.9115], ["Y", 0.1608, 0.5159, 0.6446], ["Y", 0.3434, 0.3524, 0.6419], ["O", 0.6713, 0.3257, 0.6144], ["O", 0.7605, 0.9706, 0.9151], ["O", 0.9745, 0.0078, 0.9628], ["Y", 0.4281, 0.9239, 0.8199], ["Y", 0.42, 0.6479, 0.7745], ["Ca", 0.4445, 0.1978, 0.7589], ["O", 0.9693, 0.3365, 0.6647], ["O", 0.1688, 0.1986, 0.671], ["O", 0.3818, 0.2857, 0.7195], ["O", 0.4733, 0.5029, 0.9573], ["Y", 0.7629, 0.0035, 0.8207], ["O", 0.4836, 0.845, 0.6734], ["O", 0.1556, 0.8895, 0.9615], ["O", 0.6752, 0.8152, 0.6183], ["Y", 0.2224, 0.2697, 0.8823], ["Y", 0.6533, 0.9663, 0.641], ["O", 0.7815, 0.1433, 0.7879], ["O", 0.5177, 0.0182, 0.9135], ["Y", 0.0063, 0.4087, 0.8801], ["O", 0.5649, 0.8522, 0.7968], ["O", 0.66, 0.7104, 0.6957], ["O", 0.3346, 0.0167, 0.6698], ["O", 0.5005, 0.9976, 0.6164], ["Y", 0.2071, 0.3334, 0.7095], ["Y", 0.1213, 0.6252, 0.8226], ["O", 0.3152, 0.4949, 0.6753], ["Y", 0.5909, 0.3394, 0.7006], ["Y", 0.1017, 0.2925, 0.8194], ["Y", 0.4394, 0.3677, 0.8258], ["Y", 0.4931, 0.1695, 0.6384], ["O", 0.462, 0.8222, 0.7361], ["O", 0.3631, 0.2661, 0.9139], ["O", 0.9806, 0.0537, 0.8026], ["O", 0.8162, 0.4408, 0.6952], ["Y", 0.5339, 0.8424, 0.9328], ["Y", 0.4639, 0.9909, 0.7015], ["Y", 0.6094, 0.0148, 0.7598], ["O", 0.7707, 0.0346, 0.7298], ["O", 0.0626, 0.5067, 0.9617], ["O", 0.6609, 0.8199, 0.964], ["Y", 0.6829, 0.0778, 0.8818], ["O", 0.169, 0.8439, 0.8098], ["O", 0.3182, 0.6636, 0.6169], ["O", 0.252, 0.6721, 0.7844], ["O", 0.0559, 0.0871, 0.7256], ["O", 0.0128, 0.322, 0.729], ["O", 0.303, 0.5272, 0.7375], ["O", 0.941, 0.8126, 0.8548], ["O", 0.1636, 0.8387, 0.614], ["Y", 0.9853, 0.6565, 0.6978], ["O", 0.0051, 0.5873, 0.9034], ["O", 0.6318, 0.1716, 0.6737], ["O", 0.1595, 0.2839, 0.9622], ["O", 0.6229, 0.0968, 0.8389], ["O", 0.0038, 0.8634, 0.6873], ["Ca", 0.8513, 0.4318, 0.9392], ["O", 0.9961, 0.4967, 0.6157], ["Y", 0.0855, 0.9636, 0.826], ["Y", 0.8447, 0.9199, 0.7041], ["Ca", 0.2313, 0.8436, 0.7622], ["Y", 0.8521, 0.5985, 0.8784], ["O", 0.606, 0.1808, 0.7301], ["Y", 0.526, 0.2127, 0.9302], ["Y", 0.993, 0.1654, 0.6417], ["O", 0.337, 0.4495, 0.801], ["O", 0.3449, 0.7192, 0.9606], ["O", 0.4593, 0.459, 0.8675], ["O", 0.858, 0.6494, 0.9617], ["O", 0.4971, 0.5063, 0.6152], ["O", 0.0541, 0.6567, 0.7393], ["Ca", 0.424, 0.6496, 0.8639], ["Y", 0.1882, 0.1018, 0.9442], ["O", 0.9921, 0.9922, 0.6173], ["Y", 0.0224, 0.8444, 0.6408], ["Y", 0.8577, 0.9191, 0.8804], ["O", 0.6593, 0.3304, 0.9625], ["O", 0.1329, 0.365, 0.9103], ["O", 0.3339, 0.1847, 0.6157]]}, "definitions": "The barrier for holes is the channel's valence edge less the insulator's, and that for electrons is the insulator's conduction edge less the channel's. By our own rule, the glass's valence edge passes over one filled level for every 20 anions, which in oxides usually puts it 0.2 to 0.7 eV under the highest, and with nitrogen can put it further. Its conduction edge passes over up to as many empty levels that are spread over fewer than ten atoms.", "run_times": ["r²SCAN and HSE06 on the channel's crystal (4 atoms): 11 s on 16 vCPUs (Intel Xeon).", "melt, quench and vibrations of the glass with PET-MAD, 6 runs (96 atoms): 1,374 to 2,374 s each on 4 vCPUs (AMD EPYC).", "r²SCAN relaxation of the glass in the DFT code, 6 runs (96 atoms): 204 to 622 s each on 16 vCPUs (AMD EPYC, Intel Xeon).", "levels of the glass in the DFT code, once with HSE06 and twice with dielectric-dependent PBE0, 6 runs (96 atoms): 176 to 250 s each on 16 vCPUs (AMD EPYC).", "melt and quench of the insulator on the channel with PET-MAD, 10 runs (285 atoms): 653 to 2,272 s each on 16 vCPUs (AMD EPYC, Intel Xeon).", "r²SCAN relaxation of the stack in the DFT code, 10 runs (375 atoms): 393 to 1,110 s each on 16 vCPUs (AMD EPYC, Intel Xeon)."]}